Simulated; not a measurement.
{"formula": "Mn2VF8", "space_group": "I-42m", "property": "relaxed structure and formation energy", "method": {"name": "r²SCAN+U (U = 1.7 eV on Mn and 1 eV on V)", "program": "dft", "known_error": "On oxides and halides with a U in our tests, it missed measured formation enthalpies by 0.03 eV per atom and volumes by 1% on average. Its competing phases and elements may have used any of our builds. Put on one zero, their energies agreed within 0.13 meV per atom in nine of ten, but about one magnetic run in fifty ended in another state."}, "notes": ["The hull is built from a list of measured and predicted phases of these elements, in the same method. Most of those were relaxed by a learned potential and then loosely by DFT, which in a few left the potential's cell as it was.", "The energies of the metals with a U, and of O₂, F₂ and Cl₂, each have a shift that is fitted to measured formation enthalpies.", "In our tests on fluorides of Cr and Co, the method favoured the metal's higher valence by about 0.2 eV per metal atom, which bears on the energy above the hull.", "A label such as F1 counts that element's sites, in the structure's order.", "The formation energy is relative to Mn's fitted energy, V's fitted energy and F₂'s fitted energy.", "Our list of phases has no other structure of this formula, so none was compared.", "In our tests on five chlorides and bromides, the gap in r²SCAN with a U was up to 1.5 eV too narrow. We have tested no fluoride, whose gap may be several eV too narrow.", "r²SCAN+U can choose the wrong magnetic order, or give one to a crystal that really has none."], "caution": "Some of these results are doubtful; see the notes after them.", "values": {"formation_energy_eV_per_atom": -2.915, "energy_above_hull_meV_per_atom": 86, "band_gap_eV": 0.77, "gap_is_direct": false, "least_direct_gap_eV": 1.07, "density_g_per_cm3": 4.21, "volume_Å3_per_atom": 11.2, "magnetic_order": "ferromagnetic", "kind_of_order_is_decided_in_this_method": true, "net_moment_μB_per_formula_unit": 11.0, "dimensions_of_bonding": 3, "is_polar": false, "nearest_neighbours_Å": {"V–F": 1.87, "Mn–F": 2.05}, "neighbours": {"Mn": "6 F (2 at 2.05, 2 at 2.10 and 2 at 2.15 Å) [MnF₆ octahedron, angles 74 to 107°]", "V": "8 F (4 at 1.87 and 4 at 2.18 Å) [VF₈ triangular dodecahedron]", "F1": "2 Mn at 2.10 and 2.15 Å and 1 V at 2.18 Å", "F2": "1 V at 1.87 Å and 1 Mn at 2.05 Å (V–F–Mn 162°)"}, "shortest_distances_of_other_pairs_Å": {"Mn–V": 3.45, "Mn–Mn": 3.68}, "lowest_mixture_of_other_formulas": [{"formula": "MnVF6", "space_group": "P-1", "share_of_atoms": 0.727, "formation_energy_eV_per_atom": -3.018, "structure_is_from": "OQMD"}, {"formula": "MnF2", "space_group": "P4_2/mnm", "share_of_atoms": 0.273, "formation_energy_eV_per_atom": -2.953, "structure_is_from": "the Materials Project"}], "energy_above_that_mixture_meV_per_atom": 86}, "structure": {"cell": {"a": 4.825, "c": 10.587}, "sites": [["Mn", "4e", 0, 0, 0.3263], ["V", "2a", 0, 0, 0], ["F", "8i", 0.1846, 0.1846, 0.1675], ["F", "8i", 0.2412, 0.2412, 0.4421]], "relaxed_in": "r²SCAN+U (U = 1.7 eV on Mn and 1 eV on V)", "before_relaxation": {"source": "a calculated one from the Open Quantum Materials Database", "space_group": "I-4", "cell": {"a": 4.723, "c": 10.441}, "sites": [["Mn", "4e", 0, 0, 0.3251], ["V", "2a", 0, 0, 0], ["F", "8g", 0.174, 0.2075, 0.1708], ["F", "8g", 0.2054, 0.7352, 0.5615]]}}, "notes_on_the_results": {"notes": ["DFT reaches this structure both by itself and after a learned potential has taken the relaxation's first steps. No distortion of lower symmetry was looked for, except any that an order of spins or orbitals brings, so the crystal may be unstable against one.", "In a separate calculation of its elastic constants at 0 K, a strain lowered the structure's energy, so it came out mechanically unstable. These values are for it undistorted.", "The crystal's relaxation began in space group I-4 with 11 atoms in the primitive cell, and ended within 0.03 Å of the higher symmetry of space group I-42m.", "Through its 6 F, Mn shares an edge with 1 V, and corners with 4 Mn (Mn–F–Mn 125°) and 4 V. Through its 8 F, V shares edges with 2 Mn, and corners with 8 Mn.", "Occupations of the d shells' natural orbitals, out of 1 for each spin, with U = 1.7 eV on Mn and 1 eV on V: Mn, majority 1.00 × 2, 0.99, 0.97, 0.95 and minority 0.07 × 2, 0.03, 0.02 × 2; V, majority 0.98, 0.33, 0.26 × 3 and minority 0.21, 0.17 × 2, 0.15, 0.11.", "The electrons with a U may settle in several states, and this is the lowest that a search found in this cell.", "The band gap is indirect, from a point near k = (0.35, 0, 1) to the zone-boundary point k = (0.5, 0.5, 0). Both edges of the gap belong to the majority spin. The least direct gap within one spin lies at the zone-boundary point k = (0.5, 0, 0.5). Here k is in the reciprocal axes of the conventional cell."]}, "run_times": {"relaxation_and_ground_state": ["The learned potential PET-OMat, first guess at the structure, which DFT may not use (11 atoms): 8 s on 4 vCPUs (AMD EPYC).", "r²SCAN+U single point, 12 runs (spin-polarised): from 8 s (11 atoms, 4×4×4 k-mesh, light settings) to 23 s (22 atoms, 64 k-points, light settings) on 4 vCPUs (AMD EPYC), summing to 2.9 min.", "r²SCAN+U single point, 13 runs (spin-polarised): from 10 s (22 atoms, 64 k-points, light settings) to 24 s (44 atoms, 32 k-points, light settings) on 16 vCPUs (AMD EPYC), summing to 3.2 min.", "r²SCAN+U search for the lowest filling of the orbitals, 3 runs (11 atoms, 3×3×3 k-mesh, spin-polarised, light settings): 7 to 25 s each on 4 vCPUs (AMD EPYC), summing to 48 s.", "r²SCAN+U relaxation, 4 runs (spin-polarised): from 18 s (11 atoms, 144 k-points, 8 steps) to 22 s (22 atoms, 72 k-points, 7 steps) on 16 vCPUs (AMD EPYC), summing to 77 s.", "r²SCAN+U relaxation (11 atoms, 75 k-points, spin-polarised, 7 steps): 29 s on 4 vCPUs (AMD EPYC).", "r²SCAN+U single point with band energies, 2 runs (11 atoms, 392 k-points, spin-polarised): 16 s (bands at 47 k-points) and 23 s (bands at 162 k-points) on 16 vCPUs (AMD EPYC).", "Together these used 99 vCPU-minutes."]}}